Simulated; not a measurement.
{"formula": "Zr2AgAl3", "space_group": "R-3m", "property": "magnetic moments under pressure", "method": {"name": "r²SCAN, from cells of slightly less and more volume with the shape and atoms relaxed, at 0 K", "program": "dft", "known_error": "In our tests of r²SCAN on three strongly magnetic metals, the net moment's fall with pressure was within 12% of the measured one in two of them, but three times too small in YFe₂, and in 29 crystals whose d ln m/d ln V was 1 or more, another meta-GGA found no magnetic order in half, and typically differed by a factor of two in the rest."}, "notes": ["The remaining notes are on the crystal's structure and ground state.", "r²SCAN can give a metal moments that are too large, or that the real one lacks, and can choose the wrong order."], "structure": {"cell": {"a": 5.387, "c": 12.812}, "sites": [["Zr", "6c", 0, 0, 0.378], ["Ag", "3a", 0, 0, 0], ["Al", "9d", 0.5, 0, 0.5]], "relaxed_in": "r²SCAN", "starting_structure": "a calculated one, made by putting other elements into a structure from the Materials Project or the Crystallography Open Database and relaxing it with the learned potential PET-OMat"}, "values": {"log_moment_slope_with_log_volume": 0.99, "hydrostatic_bulk_modulus_GPa": 121}, "ground_state": {"method": "r²SCAN", "program": "dft", "energy_above_hull_meV_per_atom": 7, "magnetic_order": "ferromagnetic"}, "notes_on_the_results": {"notes": ["With 2% less and more volume (steps of 0.02 in ln V), and the shape and atoms relaxed, in the same magnetic order, the pressure changes by +2.52 and −2.32 GPa, which is a bulk modulus of 121 GPa. Each 1% of volume changes a by 0.35% and c by 0.31%.", "The integral of the spin density's size, which is 0.28 μB per atom, changes by −2.03% when squeezed and by +1.94% when stretched, so d ln m/d ln V is 0.99. The net moment changes by −0.023 and +0.021 μB per formula unit.", "The remaining notes are on the crystal's structure and ground state.", "The crystal lies 7 meV per atom above another structure of this formula, one from our own calculations in space group P6_3/mmc."]}, "run_times": {"this_property": ["r²SCAN relaxation in a fixed cell, 5 runs (6 atoms, 1,024 k-points, spin-polarised): from 11 s (1 step) to 21 s (3 steps) on 16 vCPUs (AMD EPYC), summing to 82 s."]}}